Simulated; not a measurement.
{"formula": "Eu2PtH4", "space_group": "I4/mmm", "property": "relaxed structure and formation energy", "method": {"name": "r²SCAN", "program": "dft", "known_error": "On compounds other than oxides and halides in our tests, it missed measured formation enthalpies by 0.06 eV per atom and volumes by 1.6% on average. Its competing phases and elements may have used any of our builds. Put on one zero, their energies agreed within 0.13 meV per atom in nine of ten, but about one magnetic run in fifty ended in another state."}, "notes": ["A learned potential took the relaxation's first steps, and DFT finished it. No distortion of lower symmetry was looked for, except any that an order of spins or orbitals brings, so the crystal may be unstable against one.", "The values with spin–orbit coupling rest on a further run, with no atom moved and the spins started along c. All the others leave it out.", "The hull is built from a list of measured and predicted phases of these elements, in the same method. Most of those were relaxed by a learned potential and then loosely by DFT, which in a few left the potential's cell as it was.", "In our tests the cohesive energies of 22 transition metals missed by 0.4 eV per atom on average, and a compound carries its elements' errors in proportion.", "The formation energy leaves out zero-point energy, which matters with so much hydrogen.", "A label such as H1 counts that element's sites, in the structure's order.", "The formation energy is relative to distorted bcc Eu (antiferromagnetic in r²SCAN), fcc Pt and H₂ molecules.", "r²SCAN can make the volume of a compound of divalent Eu 5% too small.", "r²SCAN can choose the wrong magnetic order in a metal."], "caution": "Some of these results are doubtful; see the notes after them.", "values": {"formation_energy_eV_per_atom": -0.751, "energy_above_hull_meV_per_atom": 0, "cohesive_energy_eV_per_atom": 3.52, "band_gap_eV": 0.0, "states_at_fermi_level_per_eV_per_atom": 0.67, "unenhanced_sommerfeld_coefficient_mJ_per_K2_per_mol_of_atoms": 1.59, "density_g_per_cm3": 8.88, "volume_Å3_per_atom": 13.44, "magnetic_order": "ferromagnetic", "kind_of_order_is_decided_in_this_method": false, "net_moment_μB_per_formula_unit": 13.97, "formation_energy_with_spin_orbit_eV_per_atom": -0.745, "band_gap_with_spin_orbit_eV": 0.0, "states_at_fermi_level_with_spin_orbit_per_eV_per_atom": null, "dimensions_of_bonding": 3, "is_polar": false, "nearest_neighbours_Å": {"Pt–H": 1.66, "Eu–H": 2.37}, "neighbours": {"Eu": "8 H (4 at 2.37 and 4 at 2.65 Å), 4 Pt at 3.26 Å and 5 Eu (4 at 3.73 and 1 at 3.82 Å)", "Pt": "2 H at 1.66 Å (180° apart) and 8 Eu at 3.26 Å", "H1": "4 Eu at 2.37 Å", "H2": "1 Pt at 1.66 Å and 4 Eu at 2.65 Å"}, "shortest_distances_of_other_pairs_Å": {"Pt–Pt": 3.73}, "lowest_mixture_of_other_formulas": [{"formula": "EuH2", "space_group": "Pnma", "share_of_atoms": 0.429, "formation_energy_eV_per_atom": -0.683, "structure_is_from": "the Materials Project"}, {"formula": "Eu2PtH6", "space_group": "Cmce", "share_of_atoms": 0.429, "formation_energy_eV_per_atom": -0.675, "structure_is_by_analogy": true}, {"formula": "EuPt2", "space_group": "Fd-3m", "share_of_atoms": 0.143, "formation_energy_eV_per_atom": -1.059, "structure_is_from": "the Materials Project"}], "energy_above_that_mixture_meV_per_atom": -18}, "structure": {"cell": {"a": 3.731, "c": 13.515}, "sites": [["Eu", "4e", 0, 0, 0.3587], ["Pt", "2a", 0, 0, 0], ["H", "4d", 0, 0.5, 0.25], ["H", "4e", 0, 0, 0.1225]], "relaxed_in": "r²SCAN", "before_relaxation": {"source": "a guess, made by putting other elements into another crystal's structure, and relaxing or resizing it with learned potentials", "space_group": "I4/mmm", "cell": {"a": 3.768, "c": 13.377}, "sites": [["Eu", "4e", 0, 0, 0.3583], ["Pt", "2a", 0, 0, 0], ["H", "4d", 0, 0.5, 0.25], ["H", "4e", 0, 0, 0.124]]}}, "notes_on_the_results": {"notes": ["The states at the Fermi level are averaged over about 0.1 eV. Its bands overlap so little that this average may be what gives it most of them, so they and the Sommerfeld coefficient are only rough.", "Through its 8 H, Eu shares faces with 4 Eu, edges with 4 Eu, and corners with 4 Eu. That count leaves out Pt.", "Learned potentials relaxed some other structures of this formula and put them higher, and DFT didn't calculate them. The nearest is in space group Pnma, and is estimated to lie about 75 meV per atom higher.", "The relaxed crystal is itself among the listed phases, one built by analogy with a form of Ba₂PtH₄.", "The magnetic order is undecided, since the lowest states are too close to rank with confidence.", "It has no gap, as the valence and conduction bands overlap, by at least 0.09 eV. r²SCAN puts europium's filled 4f states too high, which often closes a gap, and then makes its magnetic order unreliable. In that functional the crystal's electrons nearly fill whole bands, so the real one may well be a semiconductor.", "No value is given for the states at the Fermi level with spin–orbit coupling, since the states vary too steeply with energy there for an average to describe them."]}, "run_times": {"relaxation_and_ground_state": ["The learned potential PET-OMat, first guess at the structure, which DFT may not use (7 atoms): 8 s on 4 vCPUs (Intel Xeon).", "r²SCAN single point, 8 runs (spin-polarised): from 10 s (7 atoms, 576 k-points, light settings) to 29 s (7 atoms, 1,024 k-points) on 4 vCPUs (Intel Xeon), summing to 2.4 min.", "r²SCAN single point, 6 runs (spin-polarised): from 11 s (14 atoms, 256 k-points, light settings) to 25 s (28 atoms, 128 k-points, light settings) on 16 vCPUs (Intel Xeon), summing to 91 s.", "r²SCAN relaxation (7 atoms, 400 k-points, spin-polarised, 6 steps): 10 s on 16 vCPUs (Intel Xeon).", "r²SCAN single point with band energies (7 atoms, 1,024 k-points, bands at 223 k-points, spin-polarised): 17 s on 16 vCPUs (Intel Xeon).", "r²SCAN single point with band energies, 2 runs (7 atoms, 1,024 k-points, spin-polarised): 32 s (bands at 20 k-points) and 32 s (bands at 30 k-points) on 4 vCPUs (Intel Xeon).", "r²SCAN single point with density of states (7 atoms, 243 k-points, 1,944-point k-mesh for the density of states, spin-polarised): 4 s on 16 vCPUs (AMD EPYC).", "r²SCAN+SOC single point with density of states (7 atoms, 243 k-points, 1,944-point k-mesh for the density of states): 17 s on 16 vCPUs (Intel Xeon).", "Together these used 51 vCPU-minutes."]}}